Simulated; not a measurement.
{"formula": "Cs3B3Se10", "space_group": "P-1", "property": "band gap", "method": {"name": "HSE06, without phonons or spin–orbit coupling, but for the values that name the coupling", "program": "dft", "known_error": "In our tests on 150 semiconductors to which it gave 1 to 4 eV, HSE06 missed the measured gap by 0.3 eV on average, and was up to about 1 eV too narrow in ionic ones."}, "notes": ["HSE06's band edges were sought on its k-mesh, at points where the ground state's bands lie at or near their edges, and where its own levels pointed to a narrower gap. So a place that symmetry doesn't fix is usually taken from those bands, and is only rough.", "Coordinates of k are in the reciprocal axes of the conventional cell."], "values": {"band_gap_eV": 2.74, "gap_type": "indirect", "valence_top_at": "Γ", "conduction_bottom_at": "near k = (0.08, 0.46, 0.68)", "least_direct_gap_eV": 2.88, "least_direct_gap_at": "Γ", "band_gap_with_spin_orbit_eV": 2.73}, "structure": {"cell": {"a": 7.555, "b": 8.414, "c": 15.124, "alpha": 75.14, "beta": 84.75, "gamma": 79.28}, "sites": [["Cs", "2i", 0.0442, 0.3401, 0.2167], ["Cs", "2i", 0.249, 0.8307, 0.1435], ["Cs", "2i", 0.3354, 0.8207, 0.515], ["B", "2i", 0.0945, 0.3051, 0.5911], ["B", "2i", 0.2677, 0.0455, 0.7646], ["B", "2i", 0.3886, 0.6973, 0.9071], ["Se", "2i", 0.0712, 0.0705, 0.67], ["Se", "2i", 0.1442, 0.2838, 0.4589], ["Se", "2i", 0.1539, 0.5686, 0.3796], ["Se", "2i", 0.202, 0.915, 0.894], ["Se", "2i", 0.2298, 0.535, 0.983], ["Se", "2i", 0.2846, 0.2745, 0.7817], ["Se", "2i", 0.3088, 0.3932, 0.6229], ["Se", "2i", 0.407, 0.2638, 0.0257], ["Se", "2i", 0.4613, 0.658, 0.7787], ["Se", "2i", 0.4856, 0.0649, 0.2817]], "relaxed_in": "r²SCAN+rVV10", "starting_structure": "a measured one from the Crystallography Open Database"}, "ground_state": {"method": "r²SCAN+rVV10", "program": "dft", "energy_above_hull_meV_per_atom": 0, "band_gap_eV": 2.04, "magnetic_order": "none"}, "notes_on_the_results": {"notes": ["The gap with spin–orbit coupling is HSE06's, less the 0.01 eV that the coupling takes from the gap in r²SCAN on this structure."]}, "run_times": {"this_property": ["HSE06 single point with band energies (32 atoms, 8 k-points, bands at 6 k-points): 69 s on 32 vCPUs (AMD EPYC).", "r²SCAN single point, 2 runs (32 atoms): 15 s (18 k-points) and 46 s (48 k-points) on 16 vCPUs.", "r²SCAN single point with band energies, 3 runs (32 atoms, 18 k-points): from 28 s (bands at 31 k-points) to 32 s (bands at 65 k-points) on 16 vCPUs (AMD EPYC), summing to 89 s.", "r²SCAN+SOC single point with band energies (32 atoms, 18 k-points, with a search for the band edges over many further k-points): 57 s on 16 vCPUs (AMD EPYC).", "Together these used 92 vCPU-minutes.", "Of these, the runs added for a study of the band edges with spin–orbit coupling (methods run: r²SCAN, r²SCAN+SOC) used 55 vCPU-minutes.", "A calculation may also rest on runs that weren't added for it."]}}